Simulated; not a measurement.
{"formula": "PtAu2Sb6", "space_group": "P-31m", "property": "plasma frequency and Fermi velocity", "method": {"name": "r²SCAN+rVV10", "program": "The DFT code and BoltzTraP2 26.3.1", "known_error": "In our tests on 28 metals, its plasma frequencies missed the measured ones by 13% in the median and were mostly too high, most of all in the magnets Fe and FeSn, at 1.7 and 2.6 times the measured."}, "notes": ["BoltzTraP2 interpolated the bands from 2086 irreducible k-points. The sums over the Fermi surface are at 300 K, without spin–orbit coupling. The plasma frequency is Drude's, unscreened. All electrons are taken to have one mean free path λ, which isn't calculated. Correlations that make electrons heavier are left out."], "structure": {"cell": {"a": 6.958, "c": 5.456}, "sites": [["Pt", "1a", 0, 0, 0], ["Au", "2d", "1/3", "2/3", 0.5], ["Sb", "6k", 0.3568, 0, 0.2047]], "relaxed_in": "r²SCAN+rVV10", "starting_structure": "a calculated one from the Alexandria database"}, "values": {"plasma_frequency_eV": 4.23, "rms_fermi_velocity_1e5_m_per_s": 6.61, "resistivity_times_mean_free_path_1e-16_ohm_m2": 19.7, "lowest_plasma_frequency_eV": 4.02, "highest_plasma_frequency_eV": 4.34, "resistivity_times_mean_free_path_along_best_axis_1e-16_ohm_m2": 18.9, "resistivity_times_mean_free_path_along_worst_axis_1e-16_ohm_m2": 21.6}, "ground_state": {"method": "r²SCAN+rVV10", "program": "dft", "energy_above_hull_meV_per_atom": 112, "magnetic_order": "none"}, "notes_on_the_results": {"notes": ["The plasma frequency is 4.34 eV in the ab plane and 4.02 along c, with a root mean square of 4.23. On their own k-mesh, these sums have 0.40 states per eV and atom at the Fermi level.", "The resistivity times λ is 18.9 × 10⁻¹⁶ Ω m² in the ab plane and 21.6 along c, with a harmonic mean of 19.7."]}, "run_times": {"this_property": ["r²SCAN+rVV10 single point with band energies, 10 runs (9 atoms, 252 k-points): from 5 s (bands at 56 k-points) to 35 s (bands at 320 k-points) on 16 vCPUs, summing to 3.6 min.", "BoltzTraP2, band interpolation and Boltzmann transport, 5 runs (9 atoms, 4 bands): from 6 s (301 irreducible k-points) to 35 s (2,086 irreducible k-points) on 4 vCPUs, summing to 67 s.", "Together these used 62 vCPU-minutes."]}}